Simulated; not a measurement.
{"formula": "C35H24N2O14Rh2", "space_group": "P-1", "property": "relaxed structure and formation energy", "method": {"name": "r²SCAN+rVV10", "program": "dft", "known_error": "On molecular and organic crystals with hydrogen in our tests, none with a Hubbard U, it put 14 formation energies 0.1 eV per atom below their measured enthalpies, and made volumes 5% too small, on average. Its competing phases and elements may have used any of our builds. Put on one zero, their energies agreed within 0.13 meV per atom in nine of ten, but about one magnetic run in fifty ended in another state."}, "notes": ["The hull is built from a list of measured and predicted phases of these elements, in the same method. Most of those were relaxed by a learned potential and then loosely by DFT, which in a few left the potential's cell as it was.", "In our tests the cohesive energies of 22 transition metals missed by 0.4 eV per atom on average, and a compound carries its elements' errors in proportion.", "The formation energy leaves out zero-point energy, which matters with so much hydrogen.", "An organic compound can lie far above the hull and still keep, since its bonds change only over high barriers.", "The groups are judged by their atoms' distances, and leave out bonds to metals.", "A label such as H1 counts that element's sites, in the structure's order.", "The formation energy is relative to N₂ molecules, H₂ molecules, fcc Rh, graphite and O₂ molecules.", "Our list of phases has no other structure of this formula, so none was compared.", "In our tests on compounds of Rh, Ir, Pd, Pt or Au with oxygen or a halogen, the gap in r²SCAN+rVV10 was typically 30 to 50% narrower than HSE06's, which may itself be too wide."], "values": {"formation_energy_eV_per_atom": -0.36, "energy_above_hull_meV_per_atom": 208, "cohesive_energy_eV_per_atom": 5.39, "band_gap_eV": 1.65, "gap_is_direct": true, "least_direct_gap_eV": 1.65, "density_g_per_cm3": 1.79, "volume_Å3_per_atom": 10.87, "magnetic_order": "none", "covalent_groups_of_non_metals_per_formula_unit": {"C4H4N2": 1, "C7H5O2": 4, "CO2": 3}, "dimensions_of_bonding": 1, "is_polar": false, "nearest_neighbours_Å": {"H–C": 1.08, "C–O": 1.16, "N–C": 1.34, "C–C": 1.38, "Rh–O": 2.03}, "neighbours": {"N": "2 C at 1.34 Å (118° apart) and 1 Rh at 2.16 Å", "H1, H2, H3, H4, H5, H6, H7, H8, H9, H10, H11 and H12": "1 C at 1.08 to 1.09 Å", "Rh": "4 O (2 at 2.03 and 2 at 2.04 Å), 1 N at 2.16 Å and 1 Rh at 2.39 Å", "C1 and C6": "2 O at 1.16 Å (180° apart)", "C2 and C7": "1 H at 1.08 Å, 1 N at 1.34 Å and 1 C at 1.38 Å (N–C–C 121°)", "C3, C4, C5, C8, C10, C11, C12, C14, C16 and C18": "1 H at 1.08 to 1.09 Å and 2 C at 1.39 to 1.40 Å (C–C–C 120°)", "C9 and C15": "3 C at 1.40 to 1.48 Å", "C13 and C17": "2 O at 1.27 Å (126° apart) and 1 C at 1.48 Å", "O1, O2 and O3": "1 C at 1.16 Å", "O4, O5, O6 and O7": "1 C at 1.27 Å and 1 Rh at 2.03 to 2.04 Å (C–O–Rh 118 to 120°)"}, "lowest_mixture_of_other_formulas": [{"formula": "C", "share_of_atoms": 0.422}, {"formula": "H2O", "space_group": "R-3", "share_of_atoms": 0.273, "formation_energy_eV_per_atom": -1.067, "structure_is_from": "the Materials Project"}, {"formula": "NH4HCO3", "space_group": "Pccn", "share_of_atoms": 0.26, "formation_energy_eV_per_atom": -0.965, "structure_is_from": "the Materials Project"}, {"formula": "Rh", "share_of_atoms": 0.026}, {"formula": "CO2", "space_group": "Pa-3", "share_of_atoms": 0.019, "formation_energy_eV_per_atom": -1.384, "structure_is_from": "the Materials Project"}], "energy_above_that_mixture_meV_per_atom": 208}, "structure": {"cell": {"a": 9.446, "b": 10.085, "c": 10.994, "alpha": 69.97, "beta": 66.11, "gamma": 62.95}, "sites": [["N", "2i", 0.1487, 0.4863, 0.5072], ["H", "2i", -0.0082, 0.3981, 0.3339], ["H", "2i", -0.0059, 0.9043, 0.6265], ["H", "2i", 0.0503, 0.7083, 0.2607], ["H", "2i", 0.1812, 0.8464, 0.2991], ["H", "2i", 0.2126, 0.0881, 0.1493], ["H", "2i", 0.2643, 0.3739, 0.3464], ["H", "2i", 0.2471, 0.2196, 0.9098], ["H", "2i", 0.2566, 0.1941, 0.6899], ["H", "2i", 0.3642, 0.6741, 0.0872], ["H", "2i", 0.3902, 0.0749, 0.272], ["H", "2i", 0.3988, 0.8045, 0.8463], ["H", "2i", 0.4298, 0.9481, 0.6122], ["Rh", "2i", 0.3769, 0.4897, 0.5041], ["C", "1a", 0, 0, 0], ["C", "2i", 0.0033, 0.5566, 0.5922], ["C", "2i", 0.0478, 0.8937, 0.316], ["C", "2i", 0.0264, 0.1856, 0.704], ["C", "2i", 0.0492, 0.9687, 0.6415], ["C", "2i", 0.1314, 0.5721, 0.9904], ["C", "2i", 0.1455, 0.4297, 0.415], ["C", "2i", 0.1985, 0.1299, 0.678], ["C", "2i", 0.2214, 0.9111, 0.6172], ["C", "2i", 0.3054, 0.1398, 0.0984], ["C", "2i", 0.2958, 0.9932, 0.6338], ["C", "2i", 0.3242, 0.2135, 0.964], ["C", "2i", 0.3242, 0.7621, 0.5751], ["C", "2i", 0.4053, 0.1329, 0.1667], ["C", "2i", 0.4439, 0.2802, 0.8967], ["C", "2i", 0.4556, 0.7273, 0.0346], ["C", "2i", 0.4632, 0.3601, 0.7531], ["C", "2i", 0.4757, 0.8002, 0.8998], ["O", "2i", 0.0311, 0.8863, 0.9728], ["O", "2i", 0.0951, 0.5999, 0.8929], ["O", "2i", 0.1675, 0.5452, 0.0878], ["O", "2i", 0.2483, 0.6939, 0.5619], ["O", "2i", 0.3565, 0.3791, 0.7004], ["O", "2i", 0.4143, 0.5962, 0.3064], ["O", "2i", 0.4802, 0.7135, 0.5557]], "relaxed_in": "r²SCAN+rVV10", "before_relaxation": {"source": "a measured one from the Crystallography Open Database", "space_group": "P-1", "cell": {"a": 9.541, "b": 10.3, "c": 11.038, "alpha": 70.19, "beta": 66.18, "gamma": 63}, "sites": [["N", "2i", 0.1465, 0.4916, 0.5049], ["H", "2i", 0.0004, 0.4009, 0.3426], ["H", "2i", 0.0066, 0.9103, 0.6308], ["H", "2i", 0.0183, 0.728, 0.2785], ["H", "2i", 0.1486, 0.8554, 0.3069], ["H", "2i", 0.2267, 0.0969, 0.1355], ["H", "2i", 0.2448, 0.382, 0.3549], ["H", "2i", 0.2584, 0.2186, 0.913], ["H", "2i", 0.268, 0.1728, 0.6797], ["H", "2i", 0.3824, 0.6779, 0.0795], ["H", "2i", 0.385, 0.091, 0.2547], ["H", "2i", 0.4204, 0.7945, 0.8551], ["H", "2i", 0.4231, 0.9431, 0.6116], ["Rh", "2i", 0.3772, 0.4926, 0.503], ["C", "1a", 0, 0, 0], ["C", "2i", 0.0016, 0.5582, 0.5912], ["C", "2i", 0.0328, 0.8973, 0.3218], ["C", "2i", 0.045, 0.1788, 0.6938], ["C", "2i", 0.0597, 0.9635, 0.6403], ["C", "2i", 0.1319, 0.5779, 0.9927], ["C", "2i", 0.1438, 0.4321, 0.4153], ["C", "2i", 0.215, 0.1199, 0.6694], ["C", "2i", 0.2296, 0.9038, 0.6167], ["C", "2i", 0.3053, 0.1435, 0.0921], ["C", "2i", 0.3068, 0.983, 0.6299], ["C", "2i", 0.3252, 0.2145, 0.9598], ["C", "2i", 0.3283, 0.7554, 0.5778], ["C", "2i", 0.3992, 0.1393, 0.1628], ["C", "2i", 0.4428, 0.281, 0.8931], ["C", "2i", 0.4623, 0.7231, 0.0359], ["C", "2i", 0.4631, 0.36, 0.7504], ["C", "2i", 0.4847, 0.7926, 0.9031], ["O", "2i", 0.0196, 0.8909, 0.9789], ["O", "2i", 0.1, 0.6032, 0.8946], ["O", "2i", 0.1599, 0.553, 0.0914], ["O", "2i", 0.2511, 0.6906, 0.5642], ["O", "2i", 0.3567, 0.3816, 0.697], ["O", "2i", 0.4134, 0.6007, 0.3086], ["O", "2i", 0.4832, 0.7044, 0.5595]]}}, "measured": ["Measured at 90 K: a = 9.541 Å, b = 10.300 Å, c = 11.038 Å, α = 70.19°, β = 66.18° and γ = 63.00° (Journal of the American Chemical Society, 2010; COD 4102102). The relaxed volume is 3.6% smaller. In the measured cell, the relaxed fractional coordinates put every atom but H within 0.17 Å of its measured place, and every H within 0.31 Å. A measured place of H is often rough, above all where it was found with X-rays, which hardly see H and put it too near the atom that it is bonded to."], "notes_on_the_results": {"notes": ["DFT reaches this structure both by itself and after a learned potential has taken the relaxation's first steps. No distortion of lower symmetry was looked for, except any that an order of spins or orbitals brings, so the crystal may be unstable against one.", "The strongest bonds, judged by their lengths, form chains and separate CO₂ groups, and the shortest contact between those is H–H at 2.40 Å. That joins two of one kind of part, and not parts of different kinds. Between atoms other than H it is C–O at 2.82 Å.", "No moments survive from a start with parallel spins.", "The band gap is direct, at the zone-boundary point k = (0, 0.5, 0.5). The valence bands are as high at the zone-boundary point k = (0, 0, 0.5), to within 0.01 eV. Here k is in the reciprocal axes of the conventional cell."]}, "run_times": {"relaxation_and_ground_state": ["The learned potential PET-MAD, first guess at the structure, which DFT may not use (77 atoms): 50 s on 4 vCPUs (AMD EPYC).", "r²SCAN+rVV10 single point, 2 runs (77 atoms, 12 k-points, spin-polarised): 19 to 30 s each on 16 vCPUs (AMD EPYC).", "r²SCAN+rVV10 relaxation, 3 runs (77 atoms): from 25 s (8 k-points, 10 steps) to 55 s (12 k-points, 11 steps) on 16 vCPUs (AMD EPYC), summing to 1.8 min.", "r²SCAN+rVV10 single point with band energies, 2 runs (77 atoms, 12 k-points): 16 s (bands at 14 k-points) and 34 s (bands at 69 k-points) on 16 vCPUs (AMD EPYC).", "Together these used 58 vCPU-minutes."]}}